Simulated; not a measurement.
{"series": "Scattering at the faces of RuAl (CsCl type), with half of a further layer, on random sites", "what_changes": "the face", "about": "These values are gathered from the members' own records, and the series may have further members that aren't given here. A pair of members is compared in the methods that have both. The methods disagree on it if two put it in opposite orders, each by more than any stated margin, and it's otherwise too close to tell if one is within that margin. Signs are counted likewise. A percentage is null where the mean size is within the margin. Agreement between methods doesn't show that they're right.", "quantities": [{"quantity": "drift_lost", "methods_and_checks": ["Plane-wave PAW DFT in the DFT code gave the probabilities with which the face reflects each Bloch state at the Fermi level of a half-infinite crystal into each other one. Boltzmann's equation then gave what that costs a current along the face, with the crystal's own band velocities and one mean free path for all states. Nothing is fitted. Structures were relaxed in r²SCAN (with rVV10 under a sheet), in cells about 1 nm wide, but for steps and ordered layers. A learned potential first relaxed any defects and roughness, and annealed or melted any cover that was laid at random, which may have ordered. All methods share those structures. Faces and their endings were chosen by their geometry, and not by their energies. drift_lost is 0 for a face that keeps every electron's velocity along it, and 1 for a diffuse one, and it passes 1 where electrons are turned back. One minus it is the specularity that gives a thick film the same resistivity under Fuchs' boundary condition on this crystal's own Fermi surface. That isn't the one that the free-electron formula would fit, nor the share that keeps its wavevector. The added resistivity times the thickness is for one such face on a film that is much thicker than the mean free path, and doesn't depend on that path. Both are means over the current's directions in the face, unless one is named. A point defect's cross-section is the rise in drift_lost over the flat bare face's, times the area for each defect. The atoms are frozen. Left out are roughness on scales beyond the cell, any conduction by surface states or by a covering layer itself, collisions while an electron lingers at the face, and a thin film's own quantised bands. This method missed its lab check. The main method differed from 14 measured rises in resistivity of thin single-crystal films, of 6 elemental metals, by a factor of 1.8 on average (all too low), with a guessed roughness or cover and the other face diffuse. In the one magnet it was over fourfold too low. It differed from 12 measured effects of covering or roughening a face by a factor of 2.0 on average, and on differences between one metal's covers did hardly better than predicting none. Nearly all of those measurements are from one laboratory. No compound has a firm check. Earlier calculations of scattering at faces missed too. For adsorbates in eight small cells, a cutoff of 570 eV, a thicker slab and a denser self-consistent mesh each moved drift_lost by at most 1.5%, four times the summed k-points by at most 3% (but one bare face's by 7%), and a deeper and finer relaxation by at most 6%. Cells 1.5 times as wide moved it by at most 3% for four rough faces and by +13% for an oxidised one, and raised four lone adsorbates' cross-sections by 0 to 23%. A smearing of 0.2 eV can itself change a face's reflections. Quantum wave packets, in tight-binding models fitted to DFT, were run on wide unrelaxed films 4 to 10 nm thick, with a lifetime of 15 fs. Their rise over the bulk's resistivity was the following multiple of this model's for the same finite film: 1.07 to 1.4 for rough Cu(111) and Cu(100), 1.4 to 1.6 for rough Rh(111), 1.6 to 2.4 for rough Mo(100), 0.8 to 0.9 for flat Cu(111), 1.2 to 1.3 for flat Rh(111), and 1.6 to 1.9 for flat Mo(100). On flat Cu(100) they gave a rise of 2 to 4%, where this model gives under 0.5%."], "members": [{"member": "RuAl(100), ending in Al", "note": "A whole layer of the conductor is 2.98 Å thick. Its own record has a doubt."}, {"member": "RuAl(110)", "note": "A whole layer of the conductor is 2.11 Å thick. Its own record has a doubt.", "r²SCAN": 0.77, "PBEsol": 0.783, "LAK": 0.772}]}, {"quantity": "one face's added resistivity times the film's thickness, in µΩ cm nm", "methods_and_checks": ["Plane-wave PAW DFT in the DFT code gave the probabilities with which the face reflects each Bloch state at the Fermi level of a half-infinite crystal into each other one. Boltzmann's equation then gave what that costs a current along the face, with the crystal's own band velocities and one mean free path for all states. Nothing is fitted. Structures were relaxed in r²SCAN (with rVV10 under a sheet), in cells about 1 nm wide, but for steps and ordered layers. A learned potential first relaxed any defects and roughness, and annealed or melted any cover that was laid at random, which may have ordered. All methods share those structures. Faces and their endings were chosen by their geometry, and not by their energies. drift_lost is 0 for a face that keeps every electron's velocity along it, and 1 for a diffuse one, and it passes 1 where electrons are turned back. One minus it is the specularity that gives a thick film the same resistivity under Fuchs' boundary condition on this crystal's own Fermi surface. That isn't the one that the free-electron formula would fit, nor the share that keeps its wavevector. The added resistivity times the thickness is for one such face on a film that is much thicker than the mean free path, and doesn't depend on that path. Both are means over the current's directions in the face, unless one is named. A point defect's cross-section is the rise in drift_lost over the flat bare face's, times the area for each defect. The atoms are frozen. Left out are roughness on scales beyond the cell, any conduction by surface states or by a covering layer itself, collisions while an electron lingers at the face, and a thin film's own quantised bands. This method missed its lab check. The main method differed from 14 measured rises in resistivity of thin single-crystal films, of 6 elemental metals, by a factor of 1.8 on average (all too low), with a guessed roughness or cover and the other face diffuse. In the one magnet it was over fourfold too low. It differed from 12 measured effects of covering or roughening a face by a factor of 2.0 on average, and on differences between one metal's covers did hardly better than predicting none. Nearly all of those measurements are from one laboratory. No compound has a firm check. Earlier calculations of scattering at faces missed too. For adsorbates in eight small cells, a cutoff of 570 eV, a thicker slab and a denser self-consistent mesh each moved drift_lost by at most 1.5%, four times the summed k-points by at most 3% (but one bare face's by 7%), and a deeper and finer relaxation by at most 6%. Cells 1.5 times as wide moved it by at most 3% for four rough faces and by +13% for an oxidised one, and raised four lone adsorbates' cross-sections by 0 to 23%. A smearing of 0.2 eV can itself change a face's reflections. Quantum wave packets, in tight-binding models fitted to DFT, were run on wide unrelaxed films 4 to 10 nm thick, with a lifetime of 15 fs. Their rise over the bulk's resistivity was the following multiple of this model's for the same finite film: 1.07 to 1.4 for rough Cu(111) and Cu(100), 1.4 to 1.6 for rough Rh(111), 1.6 to 2.4 for rough Mo(100), 0.8 to 0.9 for flat Cu(111), 1.2 to 1.3 for flat Rh(111), and 1.6 to 1.9 for flat Mo(100). On flat Cu(100) they gave a rise of 2 to 4%, where this model gives under 0.5%."], "members": [{"member": "RuAl(100), ending in Al", "note": "A whole layer of the conductor is 2.98 Å thick. Its own record has a doubt."}, {"member": "RuAl(110)", "note": "A whole layer of the conductor is 2.11 Å thick. Its own record has a doubt.", "r²SCAN": 8.4, "PBEsol": 8.51, "LAK": 8.46}]}]}